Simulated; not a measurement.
{"formula": "Ag2BeSiS4", "space_group": "I-4", "property": "self-trapping of a carrier as a small polaron", "of": {"carrier": "hole"}, "method": {"name": "r²SCAN supercell at one k-point, searched from several distortions in PBEsol, with the carrier's self-interaction avoided by taking its energy from an orbital of the distorted, neutral cell and its forces from a run with a twentieth of it", "program": "VASP 6.6.1, with our DFT code for the permittivities", "known_error": "In 34 cases in oxides and halides, of which only three were free holes, it agreed with measurement on whether a carrier traps itself."}, "notes": ["A starting distortion around a single atom was calculated for S and Ag, and for no other element.", "Only a few of the crystal's bonds and sites were distorted, so a trap elsewhere isn't ruled out.", "The remaining notes are on the crystal's structure and ground state.", "r²SCAN puts Cu's and Ag's filled d levels too high, so such a compound's gap is typically 0.6 to 1.1 eV too narrow, and can close."], "values": {"trapping_energy_eV": 0.0}, "structure": {"cell": {"a": 5.63, "c": 9.646}, "sites": [["Ag", "2a", 0, 0, 0], ["Ag", "2c", 0, 0.5, 0.25], ["Be", "2b", 0, 0, 0.5], ["Si", "2d", 0, 0.5, 0.75], ["S", "8g", 0.1858, 0.25, 0.6232]], "relaxed_in": "r²SCAN", "starting_structure": "a calculated one from the Alexandria database"}, "ground_state": {"method": "r²SCAN", "program": "our DFT code", "energy_above_hull_meV_per_atom": 0, "magnetic_order": "none"}, "notes_on_the_results": {"notes": ["The supercell has 48 atoms, and its images lie 10.1 Å apart. In that cell, at one mean-value k-point, away from Γ, VASP relaxed five starting distortions with PBEsol, in which none bound the hole, and then the likeliest of them with r²SCAN. In r²SCAN, at that k-point, the undistorted cell's highest filled orbital is 51% on S and 48% on Ag, counting only what lies within spheres about the atoms.", "No self-trapped hole was found. From the likeliest starting structure it spread too far to count as localised in both functionals, even when the forces that it exerts on the atoms were artificially increased. So the trapping energy is given as 0. A large polaron, wider than the cell, isn't ruled out."]}, "run_times": {"this_property": ["Our DFT code, r²SCAN single point (8 atoms, 4×4×4 k-mesh): 11 s on 4 vCPUs (AMD EPYC 7R43).", "Our DFT code, r²SCAN DFPT Γ-point phonons, permittivity and Born charges with their ground state (8 atoms, 5×5×5 k-mesh, further k-points of its own for the field's response): 87 s on 4 vCPUs (Intel Xeon Platinum 8488C).", "pydefect, finite-size charge corrections, 2 runs: 2 to 3 s each on 4 vCPUs (AMD EPYC)."]}}